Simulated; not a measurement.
{"formula": "LiNb6Cl19", "space_group": "Pmma", "property": "point defect", "of": {"defect": "O on Cl's site", "site": ["Cl", "4j", 0.0505, 0.5, 0.3373]}, "method": {"name": "r²SCAN+rVV10 supercell at one k-point, searched from several starting structures in PBEsol, corrected for its size, and set against HSE06's band edges", "program": "VASP 6.6.1, with our DFT code for the band edges and the permittivity, our DFT code for the search for higher spins, and pydefect 0.10.1 for the correction", "known_error": "Twenty-four acceptors' levels were 0.26 eV from measured ones on average, and mostly too deep; formation energies were 0.5 eV off for Schottky and Frenkel pairs, nearly all in halides, and a like calculation of neutral oxygen vacancies was 0.8 eV off."}, "notes": ["Cl₂ and O₂ are taken as no richer than at 1000 K and 1 bar, and all else is at 0 K.", "Only the nearest neighbours are listed, so longer bonds may be left out."], "caution": "Some of these results are doubtful; see the notes after them.", "values": {"host_band_gap_eV": 1.68, "stable_charges": null, "transition_levels": [{"charges": "+1/0", "above_valence_band_eV": null, "below_conduction_band_eV": null}, {"charges": "0/-1", "above_valence_band_eV": 1.12, "below_conduction_band_eV": 0.56}], "formation_energy_with_fermi_level_at_valence_band_top_eV": {"+1": null, "0": 1.23, "-1": 2.35}, "formation_energy_with_fermi_level_in_mid_gap_eV": 1.23, "growth_for_these_energies": {"favours_the_defect": "most", "chemical_potentials_from_elements_at_0_K_eV": {"O": -3.32, "Cl": -1.45}, "in_equilibrium_with": ["solid LiCl from the Materials Project", "solid NbOCl₂ from the Materials Project"]}, "unpaired_electrons": {"+1": null, "0": 1, "-1": 0}, "capture_of_a_carrier": {"charge_before": -1, "captures": "hole", "zero_phonon_line_eV": 1.12, "relaxation_energy_eV": null, "mean_phonon_energy_meV": null, "huang_rhys_factor": null, "classical_barrier_to_nonradiative_capture_eV": null, "emission_peak_if_radiative_eV": null, "emission_width_at_300_K_eV": null}}, "structure": {"cell": {"a": 28.051, "b": 6.772, "c": 6.411}, "sites": [["Li", "2a", 0, 0, 0], ["Nb", "4j", 0.1893, 0.5, 0.2832], ["Nb", "8l", 0.1057, 0.2879, 0.1561], ["Cl", "2f", 0.25, 0.5, 0.5806], ["Cl", "4i", 0.0557, 0, 0.3099], ["Cl", "4i", 0.1534, 0, 0.0119], ["Cl", "4j", 0.0505, 0.5, 0.3373], ["Cl", "4j", 0.1547, 0.5, 0.9345], ["Cl", "4k", 0.25, 0.2619, 0.1356], ["Cl", "8l", 0.0552, 0.2539, 0.8573], ["Cl", "8l", 0.1507, 0.2456, 0.4795]], "relaxed_in": "r²SCAN+rVV10", "starting_structure": "a measured one from the Crystallography Open Database"}, "ground_state": {"method": "r²SCAN+rVV10", "program": "our DFT code", "energy_above_hull_meV_per_atom": 0, "magnetic_order": "none"}, "notes_on_the_results": {"notes": ["Charges from +1 to −1 were calculated, in a supercell of 104 atoms whose images lie 9.3 Å apart. There, at one mean-value k-point, away from Γ, VASP relaxed eleven defect structures with PBEsol, and then, with r²SCAN+rVV10, the best at each charge that the defect held. A relaxation stops, often at its first step in the second functional, once it is predicted to gain under 4 meV more in the first or 8 meV in the second, and that gain is counted. One that runs out of steps may have up to 50 meV left. The size correction (after Kumagai and Oba) uses a static permittivity of 4.1 to 7.5 by axis. Of three sites it is on the one that is lowest at a charge of −1, by 0.01 and 0.78 eV in PBEsol. Its other charges were started only there, and on another site its levels may differ. Of the eight sites that Cl has, only three were calculated.", "Aligned by the mean electrostatic potential, HSE06's valence-band top lies 0.39 eV below r²SCAN+rVV10's, and its conduction-band bottom 0.35 eV above r²SCAN+rVV10's, whose gap is 0.94 eV with the supercell's settings. Unless it is said below, a deep level stays put while those edges move, so its depth changes by that edge's shift.", "At a charge of −1, it has 2 Nb at 1.96 Å, where Cl had 2 Nb at 2.41 Å, and lies 0.5 Å off the site. At a charge of 0, with one unpaired electron and 83% of the atoms' spin on two Nb, it has 2 Nb at 1.95 Å, where Cl had 2 Nb at 2.41 Å, and lies 0.6 Å off the site. At a charge of +1, it has 2 Nb at 1.93 Å, where Cl had 2 Nb at 2.41 Å, and lies 0.8 Å off the site.", "Where a closed shell's last filled and first empty orbitals lay close in energy and were at least partly localised, our DFT code relaxed it in r²SCAN+rVV10 both without spin and as a triplet. For the charge of +1, where they lay 0.03 eV apart, the triplet puts a hole into the valence band, and so isn't counted as a state of the defect; its total energy is 0.03 eV higher than the closed shell's. With the true, wider gap the defect might hold such a triplet, so the spin at +1 is unsure in r²SCAN+rVV10. For the charge of −1, where they lay 0.05 eV apart, the triplet puts an electron into the conduction band, and so isn't counted as a state of the defect; its total energy is 0.33 eV higher than the closed shell's. No state with opposed spins and no net moment was sought.", "At a charge of −1 the defect can capture a hole from the valence-band top, which frees 1.12 eV. The energy that the atoms then give to phonons is uncertain, since before they move the captured carrier may lie partly in a band, so it isn't given, and nor is what follows from it. Any error in HSE06's gap passes into these energies.", "This method gives each carrier all of its band edge's move from r²SCAN to HSE06, or none of it, though a carrier may really take a part. Carriers that several atoms near the defect share are given none, which may leave the calculated state too low at a charge of +1 and 0. So the energy at a charge of +1 turns on that, and isn't settled. That leaves the list of stable charges and the level (+1/0) unsettled.", "These numbers aren't settled, and are only for information. The charges that came out stable are +1, 0 and −1. With the Fermi level at the valence-band top, the formation energy came out at 0.97 eV at a charge of +1. Counted from the valence-band top, the runs put the level (+1/0) at 0.27 eV.", "The remaining notes are on the crystal's structure and ground state.", "At its size, the gap in r²SCAN+rVV10 is typically 20 to 40% too narrow, by our tests, and can be under half the real one."]}, "run_times": {"this_property": ["Our DFT code, r²SCAN single point, 2 runs (52 atoms): 12 s (12 k-points) and 36 s (32 k-points) on 16 vCPUs (AMD EPYC).", "Our DFT code, r²SCAN single point with band energies, 4 runs (52 atoms): from 22 s (25 k-points, bands at 4 k-points) to 43 s (24 k-points, bands at 62 k-points) on 16 vCPUs, summing to 2.3 min.", "Our DFT code, HSE06 single point with band energies (52 atoms, 9 k-points, bands at 2 k-points): 10 min on 32 vCPUs (Intel Xeon).", "Our DFT code, r²SCAN DFPT Γ-point phonons, permittivity and Born charges with their ground state (52 atoms, 24 k-points, further k-points of its own for the field's response): 15 min on 16 vCPUs (Intel Xeon).", "pydefect, finite-size charge corrections, 13 runs: 2 to 4 s each on 4 vCPUs, summing to 39 s.", "Our DFT code, r²SCAN+rVV10 relaxation of a supercell's atoms, to compare its spins, 2 runs (104 atoms, 1 k-point, 3 steps): 7.5 to 8.9 min each on 4 vCPUs (Intel Xeon).", "Our DFT code, r²SCAN+rVV10 relaxation of a supercell's atoms, to compare its spins, 2 runs (104 atoms, 1 k-point, spin-polarised): 8.3 min (5 steps) and 9.7 min (4 steps) on 16 vCPUs (Intel Xeon).", "Its runs, timed or not, include those on the perfect crystal, and any on an element, but not those behind its hull of competing phases."]}}